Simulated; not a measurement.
{"formula": "Ti12AlSn3", "space_group": "Pmmm", "property": "plasma frequency and Fermi velocity", "method": {"name": "r²SCAN", "program": "The DFT code and BoltzTraP2 26.3.1", "known_error": "In our tests on 28 metals, its plasma frequencies missed the measured ones by 13% in the median and were mostly too high, most of all in the magnets Fe and FeSn, at 1.7 and 2.6 times the measured."}, "notes": ["BoltzTraP2 interpolated the bands from 855 irreducible k-points. The sums over the Fermi surface are at 300 K, without spin–orbit coupling. The plasma frequency is Drude's, unscreened. All electrons are taken to have one mean free path λ, which isn't calculated. Correlations that make electrons heavier are left out.", "These are the figures of the magnetic order that is given, and can change much with that order.", "The remaining notes are on the crystal's structure and ground state.", "r²SCAN can give a metal moments that are too large, or that the real one lacks, and can choose the wrong order."], "caution": "The crystal's structure or ground state is in some doubt; see the notes after the results.", "values": {"plasma_frequency_eV": 2.28, "rms_fermi_velocity_1e5_m_per_s": 2.15, "resistivity_times_mean_free_path_1e-16_ohm_m2": 22.1, "lowest_plasma_frequency_eV": 2.21, "highest_plasma_frequency_eV": 2.34, "resistivity_times_mean_free_path_along_best_axis_1e-16_ohm_m2": 21.1, "resistivity_times_mean_free_path_along_worst_axis_1e-16_ohm_m2": 24.2, "spin_polarisation_of_current_percent": 36}, "structure": {"cell": {"a": 5.267, "b": 5.253, "c": 10.379}, "sites": [["Ti", "2i", 0.2548, 0, 0], ["Ti", "2j", 0.2499, 0, 0.5], ["Ti", "2r", 0, 0.5, 0.1189], ["Ti", "2r", 0, 0.5, 0.3733], ["Ti", "4v", 0.5, 0.2509, 0.2436], ["Al", "1f", 0.5, 0.5, 0], ["Sn", "1h", 0.5, 0.5, 0.5], ["Sn", "2q", 0, 0, 0.2496]], "relaxed_in": "r²SCAN", "starting_structure": "a calculated one from the Alexandria database"}, "ground_state": {"method": "r²SCAN", "program": "dft", "energy_above_hull_meV_per_atom": 24, "magnetic_order": "ferromagnetic", "kind_of_order_is_decided_in_this_method": false}, "notes_on_the_results": {"notes": ["The plasma frequency is 2.34 eV along b, 2.28 along a and 2.21 along c, with a root mean square of 2.28.", "The resistivity times λ is 21.1 × 10⁻¹⁶ Ω m² along a, 21.3 along b and 24.2 along c, with a harmonic mean of 22.1.", "The mean plasma frequency is 1.88 eV for the majority spin and 1.29 eV for the minority spin, which add in squares. In these sums the two spins have 0.47 and 0.30 states per eV and atom, with root-mean-square velocities of 2.26 and 1.96 × 10⁵ m/s. With one relaxation time, the current's spin polarisation is 36%, in favour of the majority spin.", "The remaining notes are on the crystal's structure and ground state.", "The magnetic order is undecided, since the lowest states are too close to rank with confidence."]}, "run_times": {"this_property": ["r²SCAN single point with band energies, 8 runs (16 atoms, 300 k-points, spin-polarised): from 42 s (bands at 60 k-points) to 97 s (bands at 427 k-points) on 16 vCPUs, summing to 9.7 min.", "BoltzTraP2, band interpolation and Boltzmann transport, 4 runs (16 atoms): from 4 s (26 bands, 60 irreducible k-points) to 13 s (28 bands, 855 irreducible k-points) on 4 vCPUs (AMD EPYC), summing to 29 s.", "Together these used 2.6 vCPU-hours."]}}